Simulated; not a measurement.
{"formula": "Ba2NiTaO6", "space_group": "Fm-3m", "property": "magnetic moments under pressure", "method": {"name": "r²SCAN+U (U = 2.4 eV on Ni), from cells of slightly less and more volume with the shape and atoms relaxed, at 0 K", "program": "dft", "known_error": "In our tests of r²SCAN on three strongly magnetic metals, the net moment's fall with pressure was within 12% of the measured one in two of them, but three times too small in YFe₂, and in 29 crystals whose d ln m/d ln V was 1 or more, another meta-GGA found no magnetic order in half, and typically differed by a factor of two in the rest."}, "notes": ["The values leave out spin–orbit coupling.", "The remaining notes are on the crystal's structure and ground state.", "r²SCAN+U can choose the wrong magnetic order, or give one to a crystal that really has none."], "caution": "The crystal's structure or ground state is in some doubt; see the notes after the results.", "values": {"log_moment_slope_with_log_volume": 2.1, "hydrostatic_bulk_modulus_GPa": 138}, "structure": {"cell": {"a": 8.064}, "sites": [["Ba", "8c", 0.25, 0.25, 0.25], ["Ni", "4a", 0, 0, 0], ["Ta", "4b", 0.5, 0.5, 0.5], ["O", "24e", 0.2533, 0, 0]], "relaxed_in": "r²SCAN+U (U = 2.4 eV on Ni)", "starting_structure": "a calculated one from the Open Quantum Materials Database"}, "ground_state": {"method": "r²SCAN+U", "program": "dft", "energy_above_hull_meV_per_atom": 68, "magnetic_order": "ferromagnetic"}, "notes_on_the_results": {"notes": ["With 2% less and more volume (steps of 0.02 in ln V), and the shape and atoms relaxed, in the same magnetic order, the pressure changes by +2.91 and −2.60 GPa, which is a bulk modulus of 138 GPa.", "The integral of the spin density's size, which is 0.21 μB per atom, changes by −4.17% when squeezed and by +4.21% when stretched, so d ln m/d ln V is 2.10. The net moment doesn't change.", "The remaining notes are on the crystal's structure and ground state.", "The crystal's relaxation began in space group I4/mmm with 10 atoms in the primitive cell, and ended within 0.03 Å of the higher symmetry of space group Fm-3m.", "The crystal comes out as a metal with its U, which suits insulators: a U favours moments, and an order of charges or orbitals that would open a gap can be missed."]}, "run_times": {"this_property": ["r²SCAN+U relaxation in a fixed cell, 6 runs (10 atoms, 9×9×9 k-mesh, spin-polarised): from 9 s to 19 s (both of those: 3 steps) on 16 vCPUs (AMD EPYC), summing to 84 s."]}}